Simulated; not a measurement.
{"formula": "Ti3TaRh4", "space_group": "Pmma", "property": "electric field gradients and quadrupole couplings", "method": {"name": "r²SCAN", "program": "dft", "known_error": "In our tests on 74 crystals, 83 quadrupole couplings of various elements lay typically 10% from the measured ones, and within 25% four times in five, though small ones can be far off."}, "notes": ["The gradients are for atoms at rest. Vzz is the tensor's principal value of largest size. A coupling is the size of eQVzz/h, for the isotope's tabulated quadrupole moment Q (Stone, IAEA, INDC(NDS)-0833, 2021). A site's number counts its element's sites in the structure's order.", "Spin–orbit coupling is left out, which can move the gradients at and beside Ta. In our tests it moved some heavy elements' by next to nothing, and Bi's in Bi₂Se₃ by over half."], "caution": "Some of these results are doubtful; see the notes after them.", "values": {"sites": {"Ti1": {"Vzz_1e21_V_per_m2": 1.05, "asymmetry": 0.5, "Vzz_axis": "at 70° to its shortest bond (to Rh)", "isotope": "49Ti", "quadrupole_coupling_size_MHz": 6.29, "highest_NQR_line_MHz": 1.31}, "Ti2": {"Vzz_1e21_V_per_m2": 0.68, "asymmetry": 0.31, "Vzz_axis": "along b (towards a neighbouring Ti)", "isotope": "49Ti", "quadrupole_coupling_size_MHz": 4.07, "highest_NQR_line_MHz": 0.863}, "Ti3": {"Vzz_1e21_V_per_m2": 1.02, "asymmetry": 0.1, "Vzz_axis": "along b (towards a neighbouring Ti)", "isotope": "49Ti", "quadrupole_coupling_size_MHz": 6.12, "highest_NQR_line_MHz": 1.31}, "Ta": {"Vzz_1e21_V_per_m2": -2.39, "asymmetry": 0.59, "isotope": "181Ta", "quadrupole_coupling_size_MHz": 183, "highest_NQR_line_MHz": 37.8}, "Rh1": {"Vzz_1e21_V_per_m2": 5.79, "asymmetry": 0.11}, "Rh2": {"Vzz_1e21_V_per_m2": null}}}, "structure": {"cell": {"a": 8.894, "b": 5.792, "c": 4.675}, "sites": [["Ti", "2a", 0, 0, 0], ["Ti", "2e", 0.25, 0, 0.4312], ["Ti", "2f", 0.25, 0.5, 0.4373], ["Ta", "2b", 0, 0.5, 0], ["Rh", "4h", 0, 0.2491, 0.5], ["Rh", "4k", 0.25, 0.248, 0.9086]], "relaxed_in": "r²SCAN", "starting_structure": "a calculated one from the Alexandria database"}, "ground_state": {"method": "r²SCAN", "program": "dft", "energy_above_hull_meV_per_atom": 61, "magnetic_order": "none"}, "notes_on_the_results": {"notes": ["In 10²¹ V/m², Vzz comes out as +0.32 (asymmetry 0.98) at Rh2. That isn't given as a value, since it changes much with the k-points.", "At Ta and Rh1, a coarser mesh of k-points may change the gradient by up to a quarter, or by 0.04 × 10²¹ V/m² where it is small.", "Where the asymmetry is near 1, Vzz's sign and axis say little."]}, "run_times": {"this_property": ["r²SCAN single point with electric field gradients, 2 runs (16 atoms): 20 s (378 k-points) and 24 s (792 k-points) on 16 vCPUs (Intel Xeon)."]}}